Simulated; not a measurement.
{"step": "Co(CO)2(NO)* → Co(CO)2* + NO*", "face": "CoAl(110)", "about": "Part of a network of reactions for the thermal atomic layer deposition of CoAl on itself. The slab was cut from the crystal at rev-vdW-DF2's lattice (a = 2.839 Å), and is 6.2 Å thick, with its lowest 50% of atoms held and Al and Co outermost. It's the face that NiAl and RhAl have lowest in rev-vdW-DF2, and its surface energy is 5% above that of CoAl's own lowest, (210), at the middle of the film's range of chemical potentials. In rev-vdW-DF2's tests of this slab with Cl, CO and an adatom, a finer k-mesh than the energies' moved an energy of adsorption by up to 0.02 eV (0.8%), a wider cell (where the site was the same) by 0.006 eV (0.3%), and more held layers by 0.04 eV (1.9%), where the percentages are of those energies' mean size. The clean slab has no moment in rev-vdW-DF2, but r²SCAN+rVV10 has a magnetic state that is 41 meV an atom lower, which isn't used.", "method": "Plane-wave PAW DFT in our DFT code. rev-vdW-DF2 made the structures and vibrations, from starts that learned potentials proposed, and r²SCAN+rVV10, optB88-vdW and RPBE are single points on those structures. optB88-vdW is close kin to rev-vdW-DF2, so their agreement shows little, and RPBE has no dispersion, so it binds large fragments too weakly. A star marks what is adsorbed. Each fragment is alone in its cell on a clean face, where a film that grows is crowded and rough. Energies are electronic, with no zero-point energy unless they say so. The slab is Al32Co32, with its lowest 32 atoms held, in a cell of 0.91 nm² by 25 Å, with a dipole correction. Its k-mesh is 2×2 shifted for structures and 3×3 shifted for energies, which are extrapolated from a Gaussian smearing of 0.2 eV. Each energy had a search for lower electronic states. rev-vdW-DF2's also tested for a magnet, and the other methods have spin only where it found one. Wavenumbers are with the slab held still, so by the reduced mass the stretch of a bond to one of its atoms is too low, by up to about half where that atom is much the lighter. Reactants and products are each at their lowest found, and apart, from runs that aren't among those timed here. Atoms count as bonded within 1.22 times the sum of their covalent radii plus 0.1 Å, and hollows of different stacking aren't told apart.", "search": "The learned potential PET-MAD began 18 scans and 40 guesses with the bonds half made, and refined the lowest, which it also tried at 24 other places. Another learned potential climbed from 32 copies of the lowest tops. DFT tried 4 of the lowest paths, and a lower one may exist. Moves between sites and conformers are taken to be faster than the step. One calculator jumped between all these structures, which is the likely cause of any warning on its trajectory's energy.", "known_errors": ["Against 15 barriers of small molecules on Ru, Rh, Ir and NiAl, derived from measurements (three are those of functionals that match molecular beams, one of them RPBE), the mean absolute error was 0.41 eV (46% of the mean size) in rev-vdW-DF2, 0.50 (55%) in r²SCAN+rVV10, 0.35 (39%) in optB88-vdW and 0.16 (18%) in RPBE. On average rev-vdW-DF2 put the 7 from the gas 0.56 eV (77%) too low, the 5 splittings on the surface 0.29 eV (31%) too low and the 3 recombinations 0.28 eV (22%) too high. In rev-vdW-DF2, 29 differences between them of over 0.2 eV (0.87 on average) were 58% off, and 86% had the right sign. So rev-vdW-DF2 missed our pass mark (0.2 eV and 25%, with differences under 50% off and 85% right in sign). RPBE met it. Trends between faces are barely tested. No measured case had a halogen, a precursor or a large ligand, or was on Mo or a silicide.", "In all 26 whole reactions that were checked against tabulated enthalpies (of metal halides, carbonyls and RuO₄), all four methods put the way from the gaseous precursor to the film too far uphill, by a mean 1.6 to 1.9 eV a molecule (47% to 57% of the mean size). Their spread doesn't show this error, and how it's shared among the steps is unknown.", "A random 162 steps were searched again on PET-MAD alone, about three times as hard and from another seed. In rev-vdW-DF2 its top was over 0.1 eV lower (about 14% of a typical barrier) in 24, and that much higher in 11. Only 10 of the lower ones were converged saddles that lead to the products, and those were at most 0.5 eV lower.", "As a test of the program alone, VASP made r²SCAN+rVV10 single points on the same structures for 1099 steps of smaller fragments without spin. Its barriers differed from our DFT code's by a mean 0.004 eV (0.6% of their mean size), and by at most 0.03."], "outcome": "The top is a saddle that was converged on DFT's forces, with a negative curvature along its mode. DFT relaxations from its two sides gave the structures before and after it. Those could stop at 0.05 eV/Å, so either may be a shelf and no true minimum.", "top_above_the_reactants_eV": {"rev-vdW-DF2": 0.89, "r²SCAN+rVV10": 0.82, "optB88-vdW": 0.89, "RPBE": 0.99, "range": "0.17 eV, 19% of their mean size (0.07 eV without RPBE)"}, "reaction_energy_eV": {"rev-vdW-DF2": -0.12, "optB88-vdW": -0.05, "RPBE": 0.07, "signs": "differ, but only by RPBE's"}, "rates": {"about": "By transition-state theory, at kT/h over the highest in free energy of the top and the two sides, with no tunnelling, diffusion or count of equivalent paths. Where two fragments meet, a constant is per site, and is to be multiplied by both coverages. The adsorbate's atoms vibrate harmonically on a rigid slab, with imaginary modes and those under 50 cm⁻¹ raised to that, which understates the entropy of what is loosely bound.", "°C": [200, 300, 400], "forward": {"rev-vdW-DF2_zero_point_change_to_the_top_eV": -0.04, "rev-vdW-DF2_prefactor_over_the_top_at_300_°C_per_s": "1.4e+12", "log10_rate_constant_per_s": {"rev-vdW-DF2": [3.1, 4.7, 5.8], "r²SCAN+rVV10": [3.8, 5.3, 6.3], "optB88-vdW": [3.1, 4.7, 5.8], "RPBE": [2.0, 3.8, 5.0], "range": [1.8, 1.5, 1.3], "range_without_RPBE": [0.7, 0.6, 0.5]}}, "backward": {"rev-vdW-DF2_zero_point_change_to_the_top_eV": 0.0, "rev-vdW-DF2_prefactor_over_the_top_at_300_°C_per_s": "1.1e+13", "log10_rate_constant_per_s": {"rev-vdW-DF2": [2.3, 4.2, 5.5], "r²SCAN+rVV10": [2.8, 4.6, 5.9], "optB88-vdW": [3.0, 4.8, 6.0], "RPBE": [3.2, 4.9, 6.2], "range": [0.9, 0.7, 0.7], "range_without_RPBE": [0.7, 0.6, 0.5]}}}, "in_rev-vdW-DF2": {"apart": {"Co(CO)2(NO)*": "Co to 1 Al and 2 Co; C to 1 Co (×2)", "Co(CO)2*": "Co to 2 Al and 2 Co; C to 1 Co; C to 2 Al and 2 Co", "NO*": "N to 2 Co"}, "along_the_path": {"before": {"eV_against_the_top_on_the_structures_mesh": -0.66, "parting_Co1–N6_Å": 1.76, "bonded": "Co to 1 Al and 2 Co; C to 1 Co; C to 1 Al and 1 Co; N to 1 Co"}, "top": {"eV_against_the_top_on_the_structures_mesh": 0.0, "parting_Co1–N6_Å": 2.47, "bonded": "Co to 2 Al and 1 Co; C to 1 Co; C to 1 Al and 1 Co; N to 1 Co"}, "after": {"eV_against_the_top_on_the_structures_mesh": -0.55, "parting_Co1–N6_Å": 3.57, "bonded": "Co to 2 Al and 2 Co; C to 1 Co; C to 1 Al and 2 Co; N to 1 Co"}}, "at_the_top": {"bonds_to_the_slab_Å": {"Co1–Al(s)": [2.25, 2.75], "Co1–Co(s)": [2.45], "C2–Co(s)": [1.83], "C4–Co(s)": [1.72], "C4–Al(s)": [2.43], "N6–Co(s)": [1.68]}, "own_bonds_Å": {"Co1–C2": 1.86, "C2–O3": 1.19, "Co1–O5": 2.02, "C4–O5": 1.21, "N6–O7": 1.18}, "bader_charge_e": -1.48, "bader_charges_e": {"Co1": 0.02, "C2": 0.61, "O3": -1.09, "C4": 0.52, "O5": -1.15, "N6": -0.03, "O7": -0.37}, "work_function_eV": {"clean": 5.0, "with_it": 5.24}, "d_band_centre_of_the_bonded_atoms_when_clean_eV": -0.72, "moment_of_the_cell_μB": 0.45, "largest_move_of_a_slab_atom_Å": 0.34, "wavenumbers_cm-1": "177i 54 62 73 99 120 188 228 243 251 354 393 397 413 433 452 469 487 1648 1692 1756", "structure_Å": "Co1 0.00 0.00 1.72; C2 -0.77 1.69 1.76; O3 -0.96 2.25 2.80; C4 0.79 -2.35 1.46; O5 0.65 -1.75 2.50; N6 -2.27 -0.96 1.76; O7 -2.47 -1.12 2.91; Al(s) 1.66 1.39 0.02; Al(s) 0.03 -0.90 -0.34; Co(s) -0.82 1.48 -0.05; Co(s) 0.86 -3.17 -0.05; Co(s) -2.43 -0.94 0.09"}}, "doubts": ["Some of these results are doubtful; see the notes after them."], "notes_on_the_results": {"doubts": ["Co(CO)2* has a ligand that touches its Co only by another atom than the usual C, which is 2.47 Å away.", "Co(CO)2* has a moment, but r²SCAN+rVV10 would make the whole slab a magnet. So that method ran without spin, and its energy includes rev-vdW-DF2's change with spin, of -0.15 eV.", "The top has a moment, but r²SCAN+rVV10 would make the whole slab a magnet. So that method ran without spin, and its energy includes rev-vdW-DF2's change with spin, of -0.01 eV."]}, "run_times": ["a search for a fragment's poses with the learned potential PET-MAD (71 atoms): 730 s on 16 vCPUs (AMD EPYC).", "a search for a step's saddles with the learned potential PET-MAD (71 atoms): 1,352 s on 16 vCPUs (AMD EPYC).", "rev-vdW-DF2 search for a saddle and its ends in our DFT code, with the learned potential PET-MAD choosing the steps, 2 runs (71 atoms): 1,709 to 3,627 s each on 16 vCPUs (AMD EPYC).", "rev-vdW-DF2 relaxation of a slab in our DFT code (64 atoms): 17 s on 16 vCPUs (AMD EPYC).", "rev-vdW-DF2 single point on a slab in our DFT code, with a search for lower electronic states, 4 runs (64 to 71 atoms): 11 to 892 s each on 16 vCPUs (AMD EPYC).", "r²SCAN+rVV10 single point on a slab in our DFT code, with a search for lower electronic states, 2 runs (64 to 71 atoms): 66 to 126 s each on 16 vCPUs (AMD EPYC).", "optB88-vdW single point on a slab in our DFT code, with a search for lower electronic states, 2 runs (64 to 71 atoms): 23 to 751 s each on 16 vCPUs (AMD EPYC).", "RPBE single point on a slab in our DFT code, with a search for lower electronic states, 2 runs (64 to 71 atoms): 18 to 1,118 s each on 16 vCPUs (AMD EPYC).", "searches for saddles and their ends with a learned potential, and not DFT (71 atoms): 39 s on one shared H100.", "rev-vdW-DF2 force constants of an adsorbate by finite differences in our DFT code, 2 runs (71 atoms): 408 to 887 s each on 16 vCPUs (AMD EPYC)."]}